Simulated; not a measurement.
{"series": "Al(CH3)2Cl2* + RuCl(CO)3* → Ru(CH3)Cl(CO)3* + Al(CH3)Cl2*, on the clean faces of conductors", "what_changes": "the face", "about": "These values are gathered from the members' own records, and the series may have further members that aren't given here. A pair of members is compared in the methods that have both. The methods disagree on it if two put it in opposite orders, each by more than any stated margin, and it's otherwise too close to tell if one is within that margin. Signs are counted likewise. A percentage is null where the mean size is within the margin. Agreement between methods doesn't show that they're right.", "quantities": [{"quantity": "the reaction's energy, in eV", "methods_and_checks": ["Plane-wave PAW DFT. rev-vdW-DF2 made the structures and vibrations, from starts that learned potentials proposed, and r²SCAN+rVV10, optB88-vdW and RPBE are single points on those structures. optB88-vdW is close kin to rev-vdW-DF2, so their agreement shows little, and RPBE has no dispersion, so it binds large fragments too weakly. A star marks what is adsorbed. Each fragment is alone in its cell on a clean face, where a film that grows is crowded and rough. Energies are electronic, with no zero-point energy unless they say so. Against 9 binding energies of H, O and small molecules on Ru, Rh and Ir, derived from measurements, the mean absolute error was 0.33 eV (29% of the mean size) in rev-vdW-DF2, 0.49 (43%) in r²SCAN+rVV10, 0.33 (29%) in optB88-vdW and 0.29 (25%) in RPBE. In rev-vdW-DF2, all of them were too strong. RPBE's error is mostly that of NH₃ and two alkanes, which it binds too weakly or not at all. In rev-vdW-DF2, 7 differences between them of over 0.2 eV (0.61 on average) were 25% off, and 100% had the right sign. So rev-vdW-DF2 missed our pass mark (0.2 eV and 25%, with differences under 50% off and 85% right in sign). Trends between faces are barely tested. No measured case had a halogen, a precursor or a large ligand, or was on Mo or a compound. In all 26 whole reactions that were checked against tabulated enthalpies (of metal halides, carbonyls and RuO₄), all four methods put the way from the gaseous precursor to the film too far uphill, by a mean 1.6 to 1.9 eV a molecule (47% to 57% of the mean size). Their spread doesn't show this error, and how it's shared among the steps is unknown."], "members": [{"member": "RuAl(100)", "rev-vdW-DF2": 0.75, "r²SCAN+rVV10": 0.87, "optB88-vdW": 0.56, "RPBE": 0.31}, {"member": "RuAl(110)", "note": "Al(CH3)2Cl2* is 0.29 eV higher in rev-vdW-DF2 in the lowest pose found with no bond past the usual limit.", "rev-vdW-DF2": -0.4, "r²SCAN+rVV10": -0.47, "optB88-vdW": -0.49, "RPBE": -0.63}], "agreement": {"margin": 0.05, "all methods but RPBE": {"on_each_member's_sign": {"agree": 2, "disagree": 0}, "on_each_pair's_order": {"agree": 1, "disagree": 0}}, "all methods": {"on_each_member's_sign": {"agree": 2, "disagree": 0}, "on_each_pair's_order": {"agree": 1, "disagree": 0}}, "r²SCAN+rVV10 against rev-vdW-DF2": {"on_each_member's_sign": {"agree": 2, "disagree": 0}, "on_each_pair's_order": {"agree": 1, "disagree": 0}, "mean_difference": 0.025, "mean_absolute_difference_as_percent_of_the_mean_size": 16.5, "mean_absolute_difference_in_changes_between_members_as_percent_of_their_mean_size": 16.5}, "optB88-vdW against rev-vdW-DF2": {"on_each_member's_sign": {"agree": 2, "disagree": 0}, "on_each_pair's_order": {"agree": 1, "disagree": 0}, "mean_difference": -0.14, "mean_absolute_difference_as_percent_of_the_mean_size": 24.3, "mean_absolute_difference_in_changes_between_members_as_percent_of_their_mean_size": 8.7}, "RPBE against rev-vdW-DF2": {"on_each_member's_sign": {"agree": 2, "disagree": 0}, "on_each_pair's_order": {"agree": 1, "disagree": 0}, "mean_difference": -0.335, "mean_absolute_difference_as_percent_of_the_mean_size": 58.3, "mean_absolute_difference_in_changes_between_members_as_percent_of_their_mean_size": 18.3}}}, {"quantity": "the barrier, as the rise from the reactants to the highest of them, the top and the products, in eV", "methods_and_checks": ["Plane-wave PAW DFT. rev-vdW-DF2 made the structures and vibrations, from starts that learned potentials proposed, and r²SCAN+rVV10, optB88-vdW and RPBE are single points on those structures. optB88-vdW is close kin to rev-vdW-DF2, so their agreement shows little, and RPBE has no dispersion, so it binds large fragments too weakly. A star marks what is adsorbed. Each fragment is alone in its cell on a clean face, where a film that grows is crowded and rough. Energies are electronic, with no zero-point energy unless they say so. Against 15 barriers of small molecules on Ru, Rh, Ir and NiAl, derived from measurements (three are those of functionals that match molecular beams, one of them RPBE), the mean absolute error was 0.41 eV (46% of the mean size) in rev-vdW-DF2, 0.50 (55%) in r²SCAN+rVV10, 0.35 (39%) in optB88-vdW and 0.16 (18%) in RPBE. On average rev-vdW-DF2 put the 7 from the gas 0.56 eV (77%) too low, the 5 splittings on the surface 0.29 eV (31%) too low and the 3 recombinations 0.28 eV (22%) too high. In rev-vdW-DF2, 29 differences between them of over 0.2 eV (0.87 on average) were 58% off, and 86% had the right sign. So rev-vdW-DF2 missed our pass mark (0.2 eV and 25%, with differences under 50% off and 85% right in sign). RPBE met it. Trends between faces are barely tested. No measured case had a halogen, a precursor or a large ligand, or was on Mo or a silicide. In all 26 whole reactions that were checked against tabulated enthalpies (of metal halides, carbonyls and RuO₄), all four methods put the way from the gaseous precursor to the film too far uphill, by a mean 1.6 to 1.9 eV a molecule (47% to 57% of the mean size). Their spread doesn't show this error, and how it's shared among the steps is unknown."], "members": [{"member": "RuAl(100)", "rev-vdW-DF2": 2.0, "r²SCAN+rVV10": 2.15, "optB88-vdW": 1.81, "RPBE": 1.89}, {"member": "RuAl(110)", "note": "Al(CH3)2Cl2* is 0.29 eV higher in rev-vdW-DF2 in the lowest pose found with no bond past the usual limit. ", "rev-vdW-DF2": 2.34, "r²SCAN+rVV10": 2.6, "optB88-vdW": 2.04, "RPBE": 1.83}], "agreement": {"margin": 0.05, "all methods but RPBE": {"on_each_member's_sign": {"agree": 2, "disagree": 0}, "on_each_pair's_order": {"agree": 1, "disagree": 0}}, "all methods": {"on_each_member's_sign": {"agree": 2, "disagree": 0}, "on_each_pair's_order": {"agree": 0, "disagree": 1}}, "r²SCAN+rVV10 against rev-vdW-DF2": {"on_each_member's_sign": {"agree": 2, "disagree": 0}, "on_each_pair's_order": {"agree": 1, "disagree": 0}, "mean_difference": 0.205, "mean_absolute_difference_as_percent_of_the_mean_size": 9.4, "mean_absolute_difference_in_changes_between_members_as_percent_of_their_mean_size": 32.4}, "optB88-vdW against rev-vdW-DF2": {"on_each_member's_sign": {"agree": 2, "disagree": 0}, "on_each_pair's_order": {"agree": 1, "disagree": 0}, "mean_difference": -0.245, "mean_absolute_difference_as_percent_of_the_mean_size": 11.3, "mean_absolute_difference_in_changes_between_members_as_percent_of_their_mean_size": 32.4}, "RPBE against rev-vdW-DF2": {"on_each_member's_sign": {"agree": 2, "disagree": 0}, "on_each_pair's_order": {"agree": 0, "disagree": 1}, "mean_difference": -0.31, "mean_absolute_difference_as_percent_of_the_mean_size": 14.3, "mean_absolute_difference_in_changes_between_members_as_percent_of_their_mean_size": 117.6}}}]}